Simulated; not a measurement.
{"formula": "C11H20AuClN4O", "space_group": "P-1", "property": "relaxed structure and formation energy", "method": {"name": "r²SCAN+rVV10", "program": "dft", "known_error": "On molecular and organic crystals with hydrogen in our tests, none with a Hubbard U, it put 14 formation energies 0.1 eV per atom below their measured enthalpies, and made volumes 5% too small, on average. Its competing phases and elements may have used any of our builds. Put on one zero, their energies agreed within 0.13 meV per atom in nine of ten, but about one magnetic run in fifty ended in another state."}, "notes": ["The values with spin–orbit coupling rest on a further run, with no atom moved. All the others leave it out.", "The hull is built from a list of measured and predicted phases of these elements, in the same method. Most of those were relaxed by a learned potential and then loosely by DFT, which in a few left the potential's cell as it was.", "In our tests the cohesive energies of 22 transition metals missed by 0.4 eV per atom on average, and a compound carries its elements' errors in proportion.", "The formation energy leaves out zero-point energy, which matters with so much hydrogen.", "The cohesive energy is relative to free atoms, and not to free molecules.", "An organic compound can lie far above the hull and still keep, since its bonds change only over high barriers.", "The groups are judged by their atoms' distances, and leave out bonds to metals.", "A label such as N1 counts that element's sites, in the structure's order.", "The formation energy is relative to N₂ molecules, H₂ molecules, fcc Au, graphite, O₂ molecules and Cl₂ molecules.", "Our list of phases has no other structure of this formula, so none was compared.", "In a crystal of molecules, the gap in r²SCAN+rVV10 was typically 35 to 45% narrower than by G₀W₀ in our tests."], "structure": {"cell": {"a": 7.303, "b": 9.806, "c": 10.608, "alpha": 112.72, "beta": 90.05, "gamma": 98.42}, "sites": [["N", "2i", 0.1452, 0.2951, 0.1574], ["N", "2i", 0.2073, 0.168, 0.2727], ["N", "2i", 0.2857, 0.8291, 0.6617], ["N", "2i", 0.3412, 0.6999, 0.7762], ["H", "2i", -0.0115, 0.2614, 0.979], ["H", "2i", 0.0631, 0.4828, 0.3205], ["H", "2i", 0.0811, 0.4512, 0.0838], ["H", "2i", 0.1409, 0.3159, 0.4714], ["H", "2i", 0.1405, 0.9667, 0.3037], ["H", "2i", 0.1395, 0.9006, 0.5361], ["H", "2i", 0.1829, 0.0294, 0.7105], ["H", "2i", 0.2263, 0.3261, 0.9793], ["H", "2i", 0.2648, 0.5497, 0.8695], ["H", "2i", 0.3236, 0.1012, 0.4138], ["H", "2i", 0.3288, 0.6725, 0.461], ["H", "2i", 0.342, 0.7409, 0.9822], ["H", "2i", 0.3186, 0.2946, 0.6858], ["H", "2i", 0.3605, -0.0036, 0.239], ["H", "2i", 0.3219, 0.7136, 0.2152], ["H", "2i", 0.3648, 1.0053, 0.5973], ["H", "2i", 0.3973, 0.5032, 0.6109], ["H", "2i", 0.4624, 0.2042, 0.8238], ["H", "2i", 0.4765, 0.5983, 0.113], ["H", "2i", 0.5048, 0.6273, 0.8907], ["Au", "2i", 0.2546, 0.0015, 0.9681], ["C", "2i", 0.1123, 0.3767, 0.2914], ["C", "2i", 0.1083, 0.3361, 0.0431], ["C", "2i", 0.1515, 0.296, 0.3643], ["C", "2i", 0.203, 0.1654, 0.1442], ["C", "2i", 0.2404, 0.9483, 0.624], ["C", "2i", 0.2603, 0.0504, 0.3096], ["C", "2i", 0.2959, 0.834, 0.7908], ["C", "2i", 0.3245, 0.6951, 0.5685], ["C", "2i", 0.36, 0.6133, 0.6411], ["C", "2i", 0.3643, 0.6509, 0.8868], ["C", "2i", 0.4682, 0.7029, 0.2012], ["O", "2i", 0.4534, 0.2965, 0.6769], ["Cl", "2i", 0.04, 0.2953, 0.7038]], "relaxed_in": "r²SCAN+rVV10", "before_relaxation": {"source": "a measured one from the Crystallography Open Database", "space_group": "P-1", "cell": {"a": 7.517, "b": 9.982, "c": 10.683, "alpha": 113.16, "beta": 90.04, "gamma": 98.16}, "sites": [["N", "2i", 0.1424, 0.2956, 0.156], ["N", "2i", 0.2004, 0.169, 0.2686], ["N", "2i", 0.2865, 0.8283, 0.6639], ["N", "2i", 0.3391, 0.7057, 0.7808], ["H", "2i", 0.0117, 0.2686, 0.9796], ["H", "2i", 0.0689, 0.4695, 0.3242], ["H", "2i", 0.0868, 0.4374, 0.0732], ["H", "2i", 0.1403, 0.324, 0.4553], ["H", "2i", 0.1441, 0.9808, 0.2999], ["H", "2i", 0.1526, 0.9, 0.544], ["H", "2i", 0.1924, 0.0188, 0.6978], ["H", "2i", 0.222, 0.3295, 0.988], ["H", "2i", 0.2831, 0.5671, 0.8731], ["H", "2i", 0.3067, 0.0948, 0.3986], ["H", "2i", 0.329, 0.6648, 0.4757], ["H", "2i", 0.3307, 0.7362, 0.9765], ["H", "2i", 0.3345, 0.2954, 0.6783], ["H", "2i", 0.338, 0.0008, 0.2421], ["H", "2i", 0.3425, 0.717, 0.2283], ["H", "2i", 0.351, 0.9899, 0.595], ["H", "2i", 0.3931, 0.5227, 0.6132], ["H", "2i", 0.4692, 0.2196, 0.8127], ["H", "2i", 0.4705, 0.6061, 0.1366], ["H", "2i", 0.4876, 0.6479, 0.9005], ["Au", "2i", 0.2486, 0.0031, 0.967], ["C", "2i", 0.1098, 0.3766, 0.2892], ["C", "2i", 0.1133, 0.3362, 0.0394], ["C", "2i", 0.1481, 0.2968, 0.3599], ["C", "2i", 0.1961, 0.167, 0.1425], ["C", "2i", 0.2419, 0.9439, 0.6217], ["C", "2i", 0.2516, 0.0515, 0.3054], ["C", "2i", 0.2944, 0.8364, 0.7916], ["C", "2i", 0.3262, 0.6959, 0.5719], ["C", "2i", 0.3605, 0.6187, 0.6469], ["C", "2i", 0.362, 0.6606, 0.8916], ["C", "2i", 0.4678, 0.7019, 0.2116], ["O", "2i", 0.4452, 0.2947, 0.6678], ["Cl", "2i", 0.0428, 0.2972, 0.703]]}}, "values": {"formation_energy_eV_per_atom": -0.168, "energy_above_hull_meV_per_atom": 187, "cohesive_energy_eV_per_atom": 4.34, "band_gap_eV": 3.2, "gap_is_direct": false, "least_direct_gap_eV": 3.27, "density_g_per_cm3": 2.19, "volume_Å3_per_atom": 9.1, "magnetic_order": "none", "formation_energy_with_spin_orbit_eV_per_atom": -0.168, "band_gap_with_spin_orbit_eV": 3.13, "least_direct_gap_with_spin_orbit_eV": 3.2, "covalent_groups_of_non_metals_per_formula_unit": {"C5H8N2": 2, "CH4O": 1}, "dimensions_of_bonding": 0, "is_polar": false, "nearest_neighbours_Å": {"H–O": 0.99, "H–C": 1.08, "N–C": 1.35, "Au–C": 2.02, "H–Cl": 2.04}, "neighbours": {"N1, N2, N3 and N4": "3 C at 1.35 to 1.45 Å", "H1, H2, H3, H4, H5, H6, H7, H8, H9, H10, H11, H12, H14, H15, H16, H17, H18, H19 and H20": "1 C at 1.08 to 1.10 Å", "H13": "1 O at 0.99 Å, facing 1 Cl at 2.04 Å (O–H···Cl 179°)", "Au": "2 C at 2.02 Å (178° apart)", "C1, C3, C8 and C9": "1 H at 1.08 Å, 1 C at 1.36 Å and 1 N at 1.37 to 1.38 Å (C–C–N 106 to 107°)", "C2, C5, C6 and C10": "3 H at 1.09 Å and 1 N at 1.45 Å", "C4 and C7": "2 N at 1.35 Å (105° apart) and 1 Au at 2.02 Å", "C11": "3 H (1 at 1.09 and 2 at 1.10 Å) and 1 O at 1.41 Å", "O": "1 H at 0.99 Å and 1 C at 1.41 Å", "Cl": "1 H at 2.04 Å"}, "shortest_distances_of_other_pairs_Å": {"Au–Au": 3.65}, "lowest_mixture_of_other_formulas": [{"formula": "C", "share_of_atoms": 0.257}, {"formula": "NH3", "space_group": "P2_13", "share_of_atoms": 0.21, "formation_energy_eV_per_atom": -0.365, "structure_is_from": "the Materials Project"}, {"formula": "NH3·H2O", "space_group": "Pbca", "share_of_atoms": 0.184, "formation_energy_eV_per_atom": -0.675}, {"formula": "CH4", "space_group": "I-43m", "share_of_atoms": 0.165, "formation_energy_eV_per_atom": -0.258, "structure_is_from": "the Materials Project"}, {"formula": "NH4Cl", "space_group": "P-43m", "share_of_atoms": 0.158, "formation_energy_eV_per_atom": -0.706, "structure_is_from": "the Materials Project"}, {"formula": "Au", "share_of_atoms": 0.026}], "energy_above_that_mixture_meV_per_atom": 187}, "measured": ["Measured at 100 K: a = 7.517 Å, b = 9.982 Å, c = 10.683 Å, α = 113.16°, β = 90.04° and γ = 98.16° (Chen et al., Chemical Science, 2014; COD 1513856). The relaxed volume is 5.0% smaller. In the measured cell, the relaxed fractional coordinates put every atom but H within 0.12 Å of its measured place, and every H within 0.25 Å. A measured place of H is often rough, above all where it was found with X-rays, which hardly see H and put it too near the atom that it is bonded to."], "notes_on_the_results": {"notes": ["DFT reaches this structure both by itself and after a learned potential has taken the relaxation's first steps. No distortion of lower symmetry was looked for, except any that an order of spins or orbitals brings, so the crystal may be unstable against one.", "The strongest bonds, judged by their lengths, form separate AuC₁₀N₄H₁₆ and CH₄O groups and single Cl atoms, and the shortest contact between those is H–Cl at 2.04 Å. Between atoms other than H it is O–Cl at 3.03 Å.", "No moments survive from a start with parallel spins.", "The band gap is indirect, from the zone-boundary point k = (0.5, −0.5, 0) to the zone-boundary point k = (0, 0.5, 0). The least direct gap lies at the zone-boundary point k = (0, 0, 0.5). Here k is in the reciprocal axes of the conventional cell."]}, "run_times": {"relaxation_and_ground_state": ["The learned potential PET-MAD, first guess at the structure, which DFT may not use (76 atoms): 40 s on 4 vCPUs (Intel Xeon).", "r²SCAN+rVV10 single point, 3 runs (76 atoms, 12 k-points): from 11 s to 17 s (spin-polarised) on 16 vCPUs (AMD EPYC), summing to 42 s.", "r²SCAN+rVV10 relaxation, 4 runs (76 atoms): from 22 s (12 k-points, 10 steps) to 48 s (12 k-points, 13 steps) on 16 vCPUs (AMD EPYC), summing to 2.5 min.", "r²SCAN+rVV10 single point with band energies, 3 runs (76 atoms, 18 k-points): from 17 s (bands at 15 k-points) to 29 s (bands at 37 k-points) on 16 vCPUs (AMD EPYC), summing to 71 s.", "r²SCAN+rVV10+SOC single point with band energies (76 atoms, 12 k-points, bands at 11 k-points): 34 s on 16 vCPUs (AMD EPYC).", "Together these used 81 vCPU-minutes."]}}